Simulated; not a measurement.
{"formula": "MgTi2O5", "space_group": "Cmcm", "property": "the band gap in the modified Becke–Johnson potential, a semilocal stand-in for a hybrid", "method": {"name": "the mBJ potential, starting from the crystal as relaxed in r²SCAN", "program": "VASP 6.6.1", "run_in": "mBJ", "in_general": "Tran and Blaha's potential (2009) is made for gaps. It is self-consistent on the ground state's structure and magnetic order, without spin–orbit coupling. In our tests against measured gaps, it erred by 0.2 eV without bias for 29 common s–p semiconductors, where r²SCAN was 0.55 too low. mBJ averaged 0.7 too low for wide-gap insulators, 0.4 for empty d shells and 1.3 for copper(I). Open d shells can be far off. VASP gives the potential and its levels, and our own scripts find the band edges.", "caveats": ["The authors of mBJ fitted its two parameters to the measured band gaps of 23 solids, and this crystal may have been among them.", "Real samples have Mg and Ti partly exchanged. This is the fully ordered structure."]}, "structure": {"cell": {"a": 3.728, "b": 9.724, "c": 10.015}, "sites": [["Mg", "4c", 0, 0.196, 0.25], ["Ti", "8f", 0, 0.1328, 0.5672], ["O", "4c", 0, 0.7833, 0.25], ["O", "8f", 0, 0.0465, 0.113], ["O", "8f", 0, 0.3137, 0.0623]], "relaxed_in": "r²SCAN", "starting_structure": "a calculated one from the Materials Project"}, "values": {"band_gap_in_mBJ_in_eV": 3.76, "excess_of_the_least_direct_gap_over_the_band_gap_in_mBJ_in_eV": 0.05}, "notes_on_the_results": {"notes": ["Band gap in mBJ, by VASP, on the structure that r²SCAN gave: 3.76 eV, indirect, from Γ to the zone-boundary point k = (0, 1, 0). The least direct gap is 3.81 eV, at Γ. Here k is in the reciprocal axes of the conventional cell.", "The potential's strength c, which follows from the cell's mean of |∇ρ|/ρ, is 1.45. Becke and Johnson's own potential has c = 1.", "Band gap in r²SCAN itself, by our DFT code in the ground state: 3.26 eV, indirect, from Γ to the zone-boundary point k = (0, 1, 0)."]}, "run_times": {"this_calculation": ["VASP, mBJ ground state and band-edge search (16 atoms, 48 k-points): 6.4 min on 16 vCPUs (AMD EPYC)."]}}